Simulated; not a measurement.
{"step": "AlH(CH3)2* → AlH(CH3)* + CH3*", "covered_by": "Br*, 10 in the cell, or 7.3 a nm²", "face": "γ-TiAl(110)", "about": "Part of a network of reactions for the thermal atomic layer deposition of TiAl on itself. The slab was cut from the crystal at rev-vdW-DF2's lattice (a = 2.808, c = 4.064 Å), and is 8.4 Å thick, with its lowest 57% of atoms held and Al outermost. Its indices are those of the usual four-atom cell, whose a is √2 times that one. In rev-vdW-DF2 it had the lowest surface energy, by only 1 to 3%, of 8 endings of 5 low-index faces that aren't polar, each in its smallest cell, at chemical potentials midway between those of the film's equilibria with its two neighbouring solids. In rev-vdW-DF2's tests of this slab with Cl, CO and an adatom, a finer k-mesh than the energies' moved an energy of adsorption by up to 0.02 eV (1.3%), a wider cell (where the site was the same) by 0.02 eV (1.4%), and more held layers by 0.09 eV (6.0%), where the percentages are of those energies' mean size. The film is taken to be this form of the crystal, though it may grow in another, or be amorphous. The clean slab has no moment in rev-vdW-DF2, but r²SCAN+rVV10 has a magnetic state that is 5 meV an atom lower, which isn't used.", "method": "Plane-wave PAW DFT in our DFT code. rev-vdW-DF2 made the structures and vibrations, from starts that learned potentials proposed, and r²SCAN+rVV10, optB88-vdW and RPBE are single points on those structures. optB88-vdW is close kin to rev-vdW-DF2, so their agreement shows little. RPBE has no dispersion, so it binds large fragments too weakly, to the slab and to each other. A star marks what is adsorbed. Energies are electronic, with no zero-point energy unless they say so. PET-MAD ran with D3 dispersion. The slab is Al48Ti36, with its lowest 48 atoms held, in a cell of 1.37 nm² by 27.5 Å, with a dipole correction. Its k-mesh is 2×2 shifted for structures and 3×3 for energies, which are extrapolated from a Gaussian smearing of 0.2 eV. Each energy had a search for lower electronic states. rev-vdW-DF2's also tested for a magnet, and the other methods have spin only where it found one. In a bond or a structure the slab's atoms are marked (s) and the layer's (l), and z is from the slab's highest atom under the layer alone. Atoms count as bonded within 1.22 times the sum of their covalent radii plus 0.1 Å, and hollows of different stacking aren't told apart. Wavenumbers are with the slab held still, so by the reduced mass the stretch of a bond to one of its atoms is too low, by up to about half where that atom is much the lighter. The layer is held still too, so the stretch of a heavy atom's bond to one of its light atoms can be several times too low. The layer's copies are spectators, and whatever the equation names is added to them. Every structure has that same count, which stay whole on the slab but are arranged anew, and its energy is taken against the layer alone, as its own search arranged it, which needn't be the lowest way. What is added can squeeze the spectators into the rest of a small cell, which can cost more than on a wide face at this coverage. Only a metal atom that is added, bare or in a complex, may bond to spectators, and not if one of its ligands is their like. Any other bond to one counts as another species, and so as another step. Whether such a layer would form, or last at a process's temperature, isn't tested here. Each reactant and product is at its lowest found, in a cell of its own with the whole layer. But AlH(CH3)2* was sought by landing the free molecule, so a lower form may lie behind a barrier. A path may pass through such a form, and the values still count from the given one.", "the_layer_alone_in_rev-vdW-DF2": {"copies_by_their_bonds": {"Br to 2 Al": 4, "Br to 1 Al": 3, "Br to 1 Al and 2 Ti": 2, "Br to 1 Al and 1 Ti": 1}, "it_rebuilds_the_face": "It moves atoms of the slab by up to about 1.3 Å."}, "search": "The learned potential PET-MAD began 18 scans and 40 guesses with the bonds half made, tried tops in 64 further arrangements of the spectators, and refined the lowest. DFT tried 2 of its lowest paths, and a lower one may exist. Moves between sites, of the spectators too, are taken to be faster than the step.", "known_errors": ["Against 15 barriers of small molecules on Ru, Rh, Ir and NiAl, derived from measurements (three are those of functionals that match molecular beams, one of them RPBE), the mean absolute error was 0.41 eV (46% of the mean size) in rev-vdW-DF2, 0.50 (55%) in r²SCAN+rVV10, 0.35 (39%) in optB88-vdW and 0.16 (18%) in RPBE. On average rev-vdW-DF2 put the 7 from the gas 0.56 eV (77%) too low, the 5 splittings on the surface 0.29 eV (31%) too low and the 3 recombinations 0.28 eV (22%) too high. In rev-vdW-DF2, 29 differences between them of over 0.2 eV (0.87 on average) were 58% off, and 86% had the right sign. So rev-vdW-DF2 missed our pass mark (0.2 eV and 25%, with differences under 50% off and 85% right in sign). RPBE met it. Trends between faces are barely tested. No measured case had a halogen, a precursor or a large ligand, or was on Mo or a silicide.", "In all 26 whole reactions that were checked against tabulated enthalpies (of metal halides, carbonyls and RuO₄), all four methods put the way from the gaseous precursor to the film too far uphill, by a mean 1.6 to 1.9 eV a molecule (47% to 57% of the mean size). Their spread doesn't show this error, and how it's shared among the steps is unknown.", "That check is of clean faces. Among spectators only two values were checked, water's binding among O on Ru and CO's barrier to burning among O on Rh (with 0.44 of a layer, against the measured 0.5), and the mean absolute error was 0.18 eV (20% of the mean size) in rev-vdW-DF2, 0.33 (37%) in r²SCAN+rVV10, 0.18 (21%) in optB88-vdW and 0.27 (30%) in RPBE. These are too few for a pass.", "A lower arrangement may exist. A fragment that is no step's reactant has seldom had such a start.", "It found one for 1 of the 2 that had none.", "In 14 random cases with no spin in the narrower cells, VASP's r²SCAN+rVV10 gave the saddles' heights over their two ends within 0.008 eV of this program's on average (1.0% of their mean size), and 0.04 eV at worst."], "outcome": "The top is a saddle that was converged on DFT's forces, with a negative curvature along its mode. DFT relaxations from its two sides gave the structures before and after it. Those could stop at 0.05 eV/Å, so either may be a shelf and no true minimum.", "top_above_the_reactants_eV": {"covered": {"rev-vdW-DF2": 0.76, "r²SCAN+rVV10": 0.72, "optB88-vdW": 0.94, "RPBE": 1.09, "range": "0.37 eV, 42% of their mean size (0.22 eV without RPBE)"}}, "top_above_the_free_molecule_eV": {"covered": {"rev-vdW-DF2": -0.8, "r²SCAN+rVV10": -1.01, "optB88-vdW": -0.73, "RPBE": 0.54, "range": "1.55 eV, 201% of their mean size (0.28 eV without RPBE)", "signs": "differ, but only by RPBE's"}}, "top_above_the_products_eV": {"covered": {"rev-vdW-DF2": 1.11, "r²SCAN+rVV10": 1.07, "optB88-vdW": 1.13, "RPBE": 1.1, "range": "0.06 eV, 5% of their mean size (0.06 eV without RPBE)"}}, "reaction_energy_eV": {"covered": {"rev-vdW-DF2": -0.35, "r²SCAN+rVV10": -0.35, "optB88-vdW": -0.18, "RPBE": -0.01, "range": "0.34 eV, 153% of their mean size (0.17 eV without RPBE)", "signs": "too near zero to tell"}, "clean": {"rev-vdW-DF2": 0.09, "r²SCAN+rVV10": 0.14, "optB88-vdW": 0.01, "RPBE": -0.15}}, "entrance": {"about": "A rough estimate of what it costs to get through the layer. PET-MAD pressed the molecule through the layer onto the slab and lifted it off in several ways, and DFT relaxed only the highest point of the lowest one or two, with the height of its centre held and springs that keep its bonds from stretching far, which can raise it. A point whose layer then moved by over 0.8 Å is passed over, so the easiest way in may be lower. It lay 4.0 Å from the slab. That is no saddle, it includes any rearranging of the layer, and the factor has no entropy. The layer moved by up to 0.6 Å in that relaxation, so a point further in may lie higher.", "above_the_free_molecule_eV": {"r²SCAN+rVV10": 0.15, "optB88-vdW": 0.14, "RPBE": 0.56, "signs": "agree"}, "°C": [200, 300, 400], "log10_Boltzmann_factor": {"rev-vdW-DF2": [-1.7, -1.4, -1.2], "r²SCAN+rVV10": [-1.6, -1.3, -1.1], "optB88-vdW": [-1.5, -1.2, -1.0], "RPBE": [-5.9, -4.9, -4.2], "range": [4.4, 3.7, 3.2], "range_without_RPBE": [0.2, 0.2, 0.2]}}, "rates": {"about": "By transition-state theory, at kT/h over the highest in free energy of the top and the two sides, with no tunnelling, diffusion or count of equivalent paths. Where two fragments meet, a constant is per site, and is to be multiplied by both coverages. The adsorbate's atoms vibrate harmonically on a rigid slab, with imaginary modes and those under 50 cm⁻¹ raised to that, which understates the entropy of what is loosely bound. They leave out the layer's own vibrations and the entropy of its arrangements.", "°C": [200, 300, 400], "forward": {"rev-vdW-DF2_zero_point_change_to_the_top_eV": 0.02, "rev-vdW-DF2_prefactor_over_the_top_at_300_°C_per_s": "2.6e+11", "log10_rate_constant_per_s": {"rev-vdW-DF2": [3.1, 4.5, 5.5], "r²SCAN+rVV10": [3.5, 4.9, 5.8], "optB88-vdW": [1.2, 2.9, 4.2], "RPBE": [-0.4, 1.7, 3.1], "range": [3.9, 3.2, 2.7], "range_without_RPBE": [2.3, 2.0, 1.6]}}, "backward": {"rev-vdW-DF2_zero_point_change_to_the_top_eV": 0.05, "rev-vdW-DF2_prefactor_over_the_top_at_300_°C_per_s": "8.0e+11", "log10_rate_constant_per_s": {"rev-vdW-DF2": [-0.4, 1.7, 3.2], "r²SCAN+rVV10": [0.0, 2.1, 3.5], "optB88-vdW": [-0.6, 1.6, 3.1], "RPBE": [-0.3, 1.8, 3.3], "range": [0.6, 0.5, 0.4], "range_without_RPBE": [0.6, 0.5, 0.4]}}, "from_the_gas": {"about": "Of an ideal gas that is trapped at every collision, and then either leaves or takes this step, on 15 sites a nm². It assumes a free way to where the path begins, which may be a ready hole in the layer, so the real chance may be orders of magnitude lower, as by the entrance's factor.", "collisions_per_site_and_s_at_10_Pa": [11000.0, 9600.0, 8900.0], "log10_chance_per_collision_if_the_way_in_is_free": {"rev-vdW-DF2": [0.0, -0.5, -1.2], "r²SCAN+rVV10": [0.0, 0.0, -0.2], "optB88-vdW": [-0.2, -1.0, -1.7], "RPBE": [-13.3, -12.1, -11.2], "range": [13.3, 12.1, 11.0], "range_without_RPBE": [0.2, 1.0, 1.5]}}}, "in_rev-vdW-DF2": {"apart": {"AlH(CH3)2*": "H to 1 Al; Al to a spectator's Br", "AlH(CH3)*": "Al to 3 Al and 2 Ti; H to 1 Ti; Al to a spectator's Br", "CH3*": "C to 1 Al"}, "along_the_path": {"before": {"eV_against_the_top_on_the_structures_mesh": -0.39, "parting_Al1–C6_Å": 2.12, "bonded": "Al to 2 Al and 1 Ti; C to 1 Al; H to 2 Al and 1 Ti; Al to a spectator's Br"}, "top": {"eV_against_the_top_on_the_structures_mesh": 0.0, "parting_Al1–C6_Å": 2.67, "bonded": "Al to 2 Al and 1 Ti; C to 1 Al; H to 2 Al and 1 Ti; Al to a spectator's Br (×2)"}, "after": {"eV_against_the_top_on_the_structures_mesh": -0.04, "parting_Al1–C6_Å": 3.08, "bonded": "Al to 2 Al and 1 Ti; C to 1 Al; H to 2 Al and 1 Ti; Al to a spectator's Br (×2)"}}, "at_the_top": {"bonds_to_the_slab_Å": {"Al1–Al(s)": [2.85, 2.91], "Al1–Ti(s)": [3.12], "C6–Al(s)": [2.05], "H10–Ti(s)": [1.82], "H10–Al(s)": [1.89, 1.9]}, "own_bonds_Å": {"Al1–C2": 1.98, "Al1–H10": 1.95}, "bader_charge_e": -0.65, "bader_charges_e": {"Al1": 1.72, "C2": -0.68, "C6": -0.79}, "work_function_eV": {"the_layer_alone": 5.2, "with_it": 5.17}, "wavenumbers_cm-1": "75i 114 145 161 170 206 225 244 295 426 552 596 629 674 712 809 850 1168 1183 1375 1389 1396 1410 1454 2923 2945 2974 3027 3039 3059", "to_the_nearest_spectators_Å": ["Al1–Br(l) 2.51", "Al1–Br(l) 2.89", "H9–Br(l) 2.75"], "structure_Å": "Al1 0.00 0.00 1.30; C2 -0.70 -0.55 3.07; H3 -0.05 -1.30 3.52; H4 -0.71 0.35 3.70; H5 -1.72 -0.96 3.02; C6 -2.05 1.70 1.53; H7 -2.53 0.91 2.11; H8 -1.22 2.12 2.12; H9 -2.79 2.51 1.48; H10 1.18 -0.10 -0.25; Ti(s) 0.25 -0.09 -1.81; Al(s) -1.46 -1.65 -0.60; Al(s) -1.75 1.38 -0.48; Al(s) 2.32 -1.58 -0.59; Al(s) 2.20 1.43 -0.67; Br(l) 1.73 1.74 1.85; Br(l) 2.22 -1.77 1.81; Br(l) -5.21 3.60 2.22"}}, "notes": ["AlH(CH3)2* is bound differently on the clean face (Al to 2 Al and 2 Ti; C to 1 Al; H to 1 Al and 1 Ti), so the two faces' values are of unlike states.", "The clean face's top is no saddle."], "doubts": ["Some of these results are doubtful; see the notes after them."], "notes_on_the_results": {"doubts": ["AlH(CH3)2*, with the layer, moves an atom of the slab by about 1.68 Å, so it doesn't simply lie on the face as that was cut.", "AlH(CH3)*, with the layer, moves an atom of the slab by about 1.78 Å, so it doesn't simply lie on the face as that was cut.", "In rev-vdW-DF2 2 of 6 starts of AlH(CH3)* didn't stay as they were. The lowest of those became Al(CH3)* + H*, 0.07 eV below the given state, which may be short-lived.", "CH3*, with the layer, moves an atom of the slab by about 1.62 Å, so it doesn't simply lie on the face as that was cut.", "In rev-vdW-DF2 1 of 5 starts of CH3* didn't stay as they were. The lowest of those moved an atom of the surface by 2.1 Å, 0.19 eV below the given state, which may be short-lived.", "The top, with the layer, moves an atom of the slab by about 1.19 Å, so it doesn't simply lie on the face as that was cut.", "In rev-vdW-DF2 the minimum just after the top is shallow, and lies about 1.07 eV above the products' own states. The way on from there wasn't followed, so the barrier may be too low."]}, "run_times": ["a search for a fragment's layers with the learned potential PET-MAD (104 atoms): 5,865 s on 16 vCPUs (AMD EPYC).", "anneals by molecular dynamics, and relaxations with a learned potential, and not DFT (94 atoms): 144 s on one shared H100.", "relaxations with a learned potential, and not DFT (94 atoms): 2 s on one shared H100.", "rev-vdW-DF2 relaxation of a slab in our DFT code, 5 runs (94 atoms): 99 to 161 s each on 16 vCPUs (AMD EPYC).", "rev-vdW-DF2 single point on a slab in our DFT code, with a search for lower electronic states, 6 runs (94 to 104 atoms): 22 to 839 s each on 16 vCPUs (AMD EPYC, Intel Xeon).", "a search for a fragment's poses with the learned potential PET-MAD (94 atoms): 965 s on 16 vCPUs (AMD EPYC).", "a search for a step's saddles with the learned potential PET-MAD, 2 runs (94 to 104 atoms): 2,046 to 2,974 s each on 16 vCPUs (AMD EPYC, Intel Xeon).", "a search for a fragment's poses among spectators with the learned potential PET-MAD (104 atoms): 2,382 s on 16 vCPUs (Intel Xeon).", "rev-vdW-DF2 search for a saddle and its ends in our DFT code, with the learned potential PET-MAD choosing the steps (104 atoms): 701 s on 16 vCPUs (AMD EPYC).", "r²SCAN+rVV10 single point on a slab in our DFT code, with a search for lower electronic states, 3 runs (94 to 104 atoms): 127 to 263 s each on 16 vCPUs (AMD EPYC, Intel Xeon).", "optB88-vdW single point on a slab in our DFT code, with a search for lower electronic states, 3 runs (94 to 104 atoms): 51 to 111 s each on 16 vCPUs (AMD EPYC, Intel Xeon).", "RPBE single point on a slab in our DFT code, with a search for lower electronic states, 3 runs (94 to 104 atoms): 40 to 105 s each on 16 vCPUs (AMD EPYC, Intel Xeon).", "rev-vdW-DF2 force constants of an adsorbate by finite differences in our DFT code, 2 runs (104 atoms): 443 to 472 s each on 16 vCPUs (AMD EPYC)."]}